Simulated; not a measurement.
{"material": "amorphous Ti₃₇Zr₃₇Hf₂₆ oxide", "family": "amorphous high-κ oxides", "design": {"base": "Hf", "second": "Zr", "second_percent": 37, "third": "Ti", "third_percent": 37, "fourth": null, "fourth_percent": 0, "nitrogen": 0}, "nominal_atomic_percent": {"Hf": 8.67, "O": 66.67, "Ti": 12.33, "Zr": 12.33}, "method": "One cell of this glass, which learned potentials quenched from the melt and DFT then relaxed. One cell's values scatter about the glass's. Springs kept the hot anions from pairing. So fast a quench leaves more disorder than a real glass has, and the composition may really crystallise or unmix. VASP then calculated the cells in r²SCAN+rVV10 at one k-point, without spin. A cell counts as relaxed if no force is over 0.15 eV/Å. A learned potential proposes how the ions follow a strain or a field, and directions in which it slides are pinned. That can leave one cell's modulus a fifth too high. The moduli are Voigt's averages, an upper bound. Neighbours are counted within 1.32 times the cation's usual distance to its three nearest anions, and their means are over the cations. The mean bond length averages each kind of bond's median. The formation energy is from the elements' crystals and molecules, whose runs had their own cutoff and k-meshes, with no correction. The electrons' responses are plain r²SCAN's. The spectrum is of independent electrons on a finer mesh, with the empty bands raised by HSE06's shift. Tauc's line is fitted where α is 30,000 to 200,000 per cm, and no gap is given where it ends well below the cells' lowest transitions. The index is at 633 nm, from ε∞ in a finite field, with that spectrum's dispersion.", "check_against_measurements": {"summary": "Against measurements on dense films and bulk glasses of oxides and oxynitrides, this method's mean error, and its root-mean-square error in a change, were: density 1% low and 5% (45 cases); Young's modulus 18% low and 21% (29 cases); index 1% high and 3% (34 cases); dielectric constant κ 3% low and 37% (76 cases); Tauc gap 13% low and 23% (31 cases, and 1 with no value). Over amorphous materials of all sorts, they were 1% high and 2% for 50 bond lengths, and 1% high and 13% for 53 coordination numbers. No formation energy or thermal conductivity was compared.", "properties": {"density": {"bar": "met", "least_change_taken_as_resolved": "12%"}, "Young's modulus": {"bar": "missed, with an error in a change of 21% (23% among films), against a bar of 11% and 64% for predicting no change", "least_change_taken_as_resolved": "26%"}, "refractive index": {"bar": "missed, with an error in a change of 4.1% among films, against a bar of 3.5% and 19% for predicting no change", "least_change_taken_as_resolved": "7%"}, "dielectric constant κ": {"bar": "missed, with an error in a change of 37% (45% among films), against a bar of 15% and 90% for predicting no change", "least_change_taken_as_resolved": "57%"}, "Tauc gap": {"bar": "missed, with an error in a change of 23%, against a bar of 9% and 39% for predicting no change", "least_change_taken_as_resolved": "26%"}, "mean bond length": {"bar": "missed, with an error in a change of 2.7% among films, against a bar of 2% and 22% for predicting no change", "least_change_taken_as_resolved": "4%"}, "mean coordination number": {"bar": "missed, with an error in a change of 13% (15% among films), against a bar of 10% and 69% for predicting no change", "least_change_taken_as_resolved": "17%"}}}, "known_limit": "In the comparison with measurements, five of nine films with much La or Zr had a calculated κ of 1.6 to 1.8 times the measured one, though two of LaLuO₃ had a third too little. So a rise in κ that comes from adding either may not be real.", "atoms_in_the_cell": {"Hf": 8, "O": 64, "Ti": 12, "Zr": 12}, "density_g_per_cm3": 5.935, "youngs_modulus_gpa": 143.752, "mean_coordination": 6.094, "mean_bond_length_angstrom": 2.058, "formation_energy_ev_per_atom": -3.552, "static_dielectric_constant": 23.803, "refractive_index": 2.241, "tauc_gap_ev": 4.14, "bulk_modulus_gpa": 148.513, "shear_modulus_gpa": 53.692, "electronic_dielectric_constant": 4.808, "hse06_gap_between_levels_at_gamma_ev": 4.196, "failures": [], "structure_from_the_learned_potential": {"cubic_cell_side_angstrom": 10.494, "positions_angstrom": {"Hf": [[9.624, 7.383, 1.627], [9.363, 0.214, 3.293], [1.338, 5.942, 3.38], [3.957, 4.134, 1.327], [8.938, 1.646, 6.717], [8.886, 3.793, 4.704], [6.505, 5.1, 3.006], [5.876, 10.009, 6.923]], "O": [[9.46, 0.462, 10.094], [0.311, 5.543, 1.315], [2.437, 2.922, 1.918], [5.758, 7.886, 6.341], [3.03, 7.495, 9.136], [0.987, 5.819, 9.007], [0.477, 7.976, 7.37], [9.491, 3.776, 6.594], [6.154, 9.107, 0.984], [2.32, 7.599, 4.111], [6.45, 9.377, 8.911], [7.584, 2.467, 8.208], [7.348, 0.284, 3.258], [7.811, 5.507, 4.605], [10.245, 1.819, 2.208], [2.949, 0.464, 3.735], [9.002, 8.827, 8.555], [3.122, 6.9, 6.789], [4.225, 0.145, 10.089], [2.65, 1.386, 6.682], [0.274, 7.856, 10.328], [2.831, 5.715, 2.059], [0.035, 0.127, 6.443], [3.27, 5.111, 10.14], [9.897, 6.95, 3.674], [7.751, 3.33, 3.042], [2.487, 5.022, 4.736], [1.628, 4.121, 7.265], [6.034, 6.723, 9.047], [3.427, 8.294, 0.971], [10.346, 3.101, 10.345], [0.74, 10.156, 3.753], [1.132, 7.772, 2.05], [4.764, 2.789, 5.361], [5.692, 5.492, 1.152], [6.516, 4.931, 7.039], [8.267, 5.66, 1.791], [4.933, 2.823, 0.13], [10.402, 4.321, 3.551], [5.153, 5.884, 4.213], [9.003, 9.153, 4.849], [9.057, 9.33, 1.736], [4.532, 8.713, 3.484], [1.769, 0.243, 1.318], [5.199, 1.383, 7.694], [8.276, 7.427, 0.015], [1.498, 2.236, 4.595], [4.166, 3.996, 7.407], [9.306, 1.721, 4.725], [5.158, 0.775, 2.304], [7.187, 2.617, 5.662], [7.917, 10.409, 6.899], [10.12, 2.008, 8.315], [7.971, 3.686, 0.195], [5.611, 0.181, 5.1], [1.815, 10.169, 8.749], [2.436, 2.101, 9.333], [8.89, 5.598, 8.789], [2.514, 9.322, 5.945], [8.414, 7.308, 6.525], [7.14, 7.857, 3.329], [5.2, 3.524, 2.874], [7.179, 1.032, 0.094], [4.097, 9.457, 7.895]], "Ti": [[9.938, 7.234, 8.863], [5.802, 3.084, 6.947], [1.737, 0.378, 5.328], [6.115, 9.39, 2.811], [5.381, 1.187, 0.544], [3.354, 0.92, 8.368], [2.303, 8.562, 7.575], [6.785, 6.629, 7.314], [1.657, 1.581, 2.754], [8.486, 2.139, 9.734], [8.386, 7.361, 4.583], [9.434, 9.162, 6.692]], "Zr": [[7.276, 5.637, 10.378], [7.986, 9.529, 10.271], [2.051, 6.756, 0.391], [2.961, 5.418, 8.187], [9.612, 3.872, 1.636], [10.428, 4.104, 8.366], [4.096, 7.25, 4.991], [4.713, 8.642, 9.819], [2.581, 9.15, 2.686], [0.934, 0.982, 10.097], [6.006, 1.837, 3.948], [2.809, 3.34, 5.721]]}}, "structure_relaxed_by_dft": {"cubic_cell_side_angstrom": 10.486, "positions_angstrom": {"Hf": [[9.598, 7.37, 1.627], [9.36, 0.207, 3.293], [1.321, 5.947, 3.385], [3.956, 4.156, 1.33], [8.931, 1.637, 6.707], [8.878, 3.787, 4.708], [6.513, 5.111, 2.999], [5.878, 9.997, 6.926]], "O": [[9.433, 0.485, 10.127], [0.308, 5.545, 1.318], [2.429, 2.927, 1.892], [5.758, 7.886, 6.321], [3.02, 7.496, 9.125], [0.983, 5.835, 8.991], [0.48, 7.972, 7.355], [9.508, 3.757, 6.594], [6.144, 9.075, 0.984], [2.314, 7.597, 4.104], [6.453, 9.328, 8.888], [7.565, 2.486, 8.197], [7.346, 0.291, 3.254], [7.821, 5.512, 4.598], [10.24, 1.815, 2.207], [2.943, 0.465, 3.721], [9.031, 8.843, 8.561], [3.122, 6.912, 6.788], [4.231, 0.133, 10.073], [2.659, 1.38, 6.677], [0.255, 7.85, 10.332], [2.818, 5.706, 2.068], [0.038, 0.126, 6.431], [3.269, 5.126, 10.142], [9.886, 6.941, 3.669], [7.755, 3.334, 3.036], [2.475, 5.036, 4.76], [1.654, 4.089, 7.306], [6.001, 6.694, 9.031], [3.423, 8.274, 0.971], [10.339, 3.121, 10.337], [0.747, 10.147, 3.749], [1.116, 7.764, 2.052], [4.769, 2.794, 5.371], [5.685, 5.495, 1.153], [6.544, 4.931, 7.016], [8.261, 5.649, 1.776], [4.906, 2.831, 0.116], [10.398, 4.316, 3.554], [5.165, 5.898, 4.205], [9.002, 9.144, 4.845], [9.052, 9.321, 1.734], [4.531, 8.705, 3.475], [1.783, 0.24, 1.307], [5.197, 1.368, 7.688], [8.258, 7.419, 0.005], [1.517, 2.24, 4.587], [4.194, 4.003, 7.425], [9.308, 1.716, 4.715], [5.153, 0.758, 2.308], [7.196, 2.609, 5.658], [7.912, 10.394, 6.897], [10.101, 1.986, 8.321], [7.934, 3.669, 0.203], [5.601, 0.172, 5.096], [1.808, 10.148, 8.746], [2.437, 2.093, 9.325], [8.883, 5.588, 8.786], [2.525, 9.321, 5.927], [8.409, 7.319, 6.531], [7.153, 7.841, 3.303], [5.192, 3.529, 2.872], [7.129, 1.017, 0.055], [4.094, 9.446, 7.888]], "Ti": [[9.937, 7.221, 8.856], [5.802, 3.083, 6.954], [1.741, 0.382, 5.316], [6.107, 9.383, 2.806], [5.35, 1.195, 0.545], [3.362, 0.908, 8.36], [2.312, 8.56, 7.561], [6.774, 6.633, 7.303], [1.654, 1.59, 2.743], [8.45, 2.142, 9.73], [8.376, 7.36, 4.581], [9.44, 9.152, 6.696]], "Zr": [[7.263, 5.627, 10.359], [7.979, 9.522, 10.265], [2.034, 6.751, 0.396], [2.97, 5.43, 8.194], [9.606, 3.872, 1.644], [10.422, 4.09, 8.371], [4.084, 7.254, 4.985], [4.714, 8.609, 9.818], [2.568, 9.141, 2.674], [0.933, 0.975, 10.078], [5.997, 1.838, 3.944], [2.81, 3.348, 5.733]]}}, "run_times": ["melt and quench on the learned potential PET-MAD-S 1.6 (with VASP's single points, to correct its pressure), 6 runs (96 to 102 atoms): 4,470 to 4,987 s each on 4 vCPUs (AMD EPYC).", "r²SCAN+rVV10 relaxation in VASP, 6 runs (96 to 102 atoms): 293 to 5,064 s each on 16 vCPUs (AMD EPYC, Intel Xeon).", "r²SCAN response to a field in VASP, 4 runs (96 to 102 atoms): 1,057 to 1,880 s each on 16 vCPUs (AMD EPYC, Intel Xeon).", "r²SCAN+rVV10 force constants in VASP, 4 runs (96 to 102 atoms): 308 to 1,170 s each on 16 vCPUs (AMD EPYC).", "r²SCAN+rVV10 elastic constants in VASP, with no result: 1,008 s on 16 vCPUs (Intel Xeon).", "HSE06 levels in VASP, 4 runs (96 to 102 atoms): 113 to 326 s each on 16 vCPUs (AMD EPYC, Intel Xeon).", "r²SCAN optical spectrum in VASP, 4 runs (96 to 102 atoms): 573 to 893 s each on 16 vCPUs (AMD EPYC).", "r²SCAN+rVV10 elastic constants in VASP, 5 runs (96 to 102 atoms): 492 to 1,555 s each on 16 vCPUs (AMD EPYC)."]}